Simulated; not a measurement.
{"formula": "Sr2Pd4Ga3Bi", "space_group": "P-4m2", "property": "optical response and colour of a metal", "method": {"name": "r²SCAN", "program": "dft", "known_error": "In our tests on 21 metals, its reflectance near 633 nm missed the measured one by 4 percentage points in the median, but by 19 to 28 in copper, TiN and AuAl₂, and in an earlier test by 38 in VN."}, "notes": ["The spectrum is that of independent particles, without local fields or spin–orbit coupling. The free electrons' damping isn't calculated, but taken as 0.1 eV. The transitions between bands are smeared by 0.1 eV, and their lifetimes, which would smooth peaks and dips, are left out.", "A reflectance is a flat surface's at normal incidence, and the colour is that of its mirror reflection in daylight. They and ε are means over polarisations. The film is free-standing and has that mean ε, and the sunlight is AM1.5G. The sphere is far smaller than the wavelength, and a value for a range is a mean over photon energy.", "The lowest plasmon is taken as the first energy at which ε₁ rises through zero with an ε₂ under 2, or under 5 if that zero is sharp. The strongest peak of energy loss can lie far higher. Over 8 eV ε₁ often grazes zero, so the plasmon can be many eV wide, and another zero could have counted. Its energy hasn't been tested against measurement."], "values": {"unscreened_plasma_energy_of_free_electrons_eV": 4.36, "least_unscreened_plasma_energy_over_polarisations_eV": 2.82, "polarisation_of_plasmon_and_onset": "across c", "lowest_plasmon_eV": 11.94, "interband_onset_eV": null, "reflectance_percent": {"450 nm": 51, "550 nm": 66, "633 nm": 74, "650 nm": 74}, "permittivity_at_633_nm": {"ε1": -13, "ε2": 11}, "interband_ε2": {"0.5 eV": 93, "0.75 eV": 59, "1 eV": 37, "1.25 eV": 31, "1.5 eV": 25, "2 eV": 9.5, "3 eV": 5.9, "5 eV": 6.3}, "plasmonic_quality_−ε1/ε2_at_633_nm": 1.3, "colour_CIELAB": {"L*": 86, "a*": -1, "b*": 15, "C*": 15}, "sunlight_absorbed_by_an_opaque_piece_percent": 31, "daylight_through_a_10_nm_film_percent": 41, "width_of_hyperbolic_range_eV": 0.0, "absorption_of_a_small_sphere_in_water_um2_per_um3": {"400 to 700 nm": 34, "700 to 1350 nm": 3.7}, "mean_interband_ε2_from_800_to_2500_nm": 44}, "structure": {"cell": {"a": 4.511, "c": 10.451}, "sites": [["Sr", "2g", 0, 0.5, 0.2376], ["Pd", "1a", 0, 0, 0], ["Pd", "1b", 0.5, 0.5, 0], ["Pd", "2g", 0, 0.5, 0.649], ["Ga", "1c", 0.5, 0.5, 0.5], ["Ga", "2g", 0, 0.5, 0.8885], ["Bi", "1d", 0, 0, 0.5]], "relaxed_in": "r²SCAN", "starting_structure": "a calculated one from the Alexandria database"}, "ground_state": {"method": "r²SCAN", "program": "dft", "energy_above_hull_meV_per_atom": 125, "magnetic_order": "none"}, "notes_on_the_results": {"notes": ["The free electrons' plasma energy is 4.36 eV (5.0 across c and 2.8 along c). The plasmon is given for light polarised across c, where the crystal conducts best. That polarisation's ε₁ first rises through zero at 3.81 eV, but with an ε₂ of 4.8 that is too damped to count as a plasmon. With such a loss a zero counts only if its width is under a fifth of its energy, and this one's width is 2.22 eV. The lowest zero that is sharp, or has little loss, is the plasmon at 11.94 eV.", "Up to 8 eV, the mean ε₂ of the transitions between bands has local peaks of 6.0 at 3.1 eV and 6.8 at 4.7 eV. For light polarised across c, the ε₂ of the transitions between bands is already over 1 at 0.3 eV, the lowest energy that is looked at, so no onset is given. A clear window, in which it stays under 1 just above the plasmon, is looked for only where the plasmon lies under 5 eV.", "At 633 nm, depending on the polarisation, it reflects 75% across c and 72% along c, a contrast of 2 points by the unrounded values.", "Between 0.5 and 5 eV, a small sphere of it in water absorbs with its most prominent peak at 2.78 eV, where its cross-section for each volume is 63 μm² per μm³ and ε is −3.1 + 4.3i for the polarisation that absorbs most. The sphere's plasmon needs ε₁ near −3.5 and a small ε₂.", "From 6.76 eV to 7.47 eV, ε₁ is negative for one polarisation and positive for another, and that is the widest of several such stretches. But to count as hyperbolic it has to be larger in size than ε₂ in both, and no such range is 0.05 eV wide. Within that stretch it comes nearest at 7.39 eV, where ε is −0.39 + 3.9i across c and 0.41 + 4.1i along c."]}, "run_times": {"this_property": ["r²SCAN single point with independent-particle optics (10 atoms, 294 k-points, 147-point k-mesh for the optics, 167 bands, k·p interpolation between the k-points): 89 s on 4 vCPUs (Intel Xeon)."]}}